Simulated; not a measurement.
{"formula": "Cr2Rh3Ir3", "space_group": "Pmmm", "property": "Mössbauer parameters", "of": {"nucleus": "193Ir"}, "method": {"name": "r²SCAN", "program": "dft", "known_error": "These runs use the DFT code's usual PAW data, as the ground state did."}, "notes": ["The hyperfine field rests on the calculated magnetic order, leaves out its orbital and dipolar parts, which can be as large, and isn't given as a value. It has hardly been tested at this nucleus, and may be several times off.", "Spin–orbit coupling is left out, which can move the gradients at and beside Ir. In our tests it moved some heavy elements' by next to nothing, and Bi's in Bi₂Se₃ by over half.", "The gradients are those of the magnetic state, whose order, uneven filling of the orbitals or slight distortion can give a site a gradient or an asymmetry that the structure's symmetry forbids.", "Where the asymmetry is near 1, the signs and Vzz's axis say little.", "The remaining notes are on the crystal's structure and ground state.", "r²SCAN puts the magnetic metals Cr, Fe and Co too low in energy beside many of their compounds, so one that has been made can seem unstable, most of all where that element is among its competing phases.", "r²SCAN can give a metal moments that are too large, or that the real one lacks, and can choose the wrong order."], "values": {"sites": {"Ir1": {"isomer_shift_mm_per_s": 1.03, "quadrupole_splitting_mm_per_s": -0.68, "Vzz_1e21_V_per_m2": -4.42, "asymmetry": 0.01, "Vzz_axis": "along b", "contact_hyperfine_field_T": null}, "Ir2": {"isomer_shift_mm_per_s": 0.89, "quadrupole_splitting_mm_per_s": -0.77, "Vzz_1e21_V_per_m2": -4.36, "asymmetry": 0.94, "Vzz_axis": "along b", "contact_hyperfine_field_T": null}, "Ir3": {"isomer_shift_mm_per_s": 0.87, "quadrupole_splitting_mm_per_s": -0.66, "Vzz_1e21_V_per_m2": -3.83, "asymmetry": 0.85, "Vzz_axis": "along a", "contact_hyperfine_field_T": null}}, "mean_isomer_shift_mm_per_s": 0.93}, "structure": {"cell": {"a": 3.791, "b": 3.803, "c": 7.567}, "sites": [["Cr", "2q", 0, 0, 0.2502], ["Rh", "1e", 0, 0.5, 0], ["Rh", "2t", 0.5, 0.5, 0.2497], ["Ir", "1b", 0.5, 0, 0], ["Ir", "1d", 0.5, 0, 0.5], ["Ir", "1g", 0, 0.5, 0.5]], "relaxed_in": "r²SCAN", "starting_structure": "a calculated one from the Alexandria database"}, "ground_state": {"method": "r²SCAN", "program": "dft", "energy_above_hull_meV_per_atom": 2, "magnetic_order": "ferromagnetic"}, "notes_on_the_results": {"notes": ["The parameters are for atoms at rest. Velocities are for the γ ray of 73 keV. The splitting has the sign of eQVzz, for the ground level's tabulated quadrupole moment Q of +751 mb (Stone, IAEA, INDC(NDS)-0833, 2021). A site's number counts its element's sites in the structure's order.", "At Ir1 the calculation gives a contact hyperfine field of −60.1 T, counted as positive along the crystal's net spin moment.", "At Ir2 the calculation gives a contact hyperfine field of −54.7 T, counted as positive along the crystal's net spin moment.", "At Ir3 the calculation gives a contact hyperfine field of −57.8 T, counted as positive along the crystal's net spin moment.", "By Löwdin's projections in the DFT code, Ir1's d orbitals hold 7.87 electrons, and dxy + dx²−y² − (dxz + dyz)/2 − dz² is +0.05, with z along the axis of Vzz; Ir2's d orbitals hold 7.87 electrons, and dxy + dx²−y² − (dxz + dyz)/2 − dz² is +0.05, with z along the axis of Vzz; Ir3's d orbitals hold 7.86 electrons, and dxy + dx²−y² − (dxz + dyz)/2 − dz² is +0.05, with z along the axis of Vzz. These counts move charge from anions to cations, so they compare only between sites with like neighbours, and to about 0.03 electron. A positive imbalance makes Vzz more positive, but uneven p orbitals, which aren't counted, often outweigh it.", "The isomer shift is against Ir metal, from the density at the nucleus by a straight line that is fitted to the measured shifts of 7 sites. So few sites make the known error itself unsure, and five of them are complex ions, which we calculated in salts of our own choice."]}, "run_times": {"this_property": ["r²SCAN single point with electric field gradients, 3 runs (8 atoms, 3,600 k-points, spin-polarised): 1.8 to 2.6 min each on 16 vCPUs (Intel Xeon), summing to 6.5 min.", "r²SCAN search for the lowest filling of the orbitals with electric field gradients (8 atoms, 3,600 k-points, spin-polarised): 2.7 min on 16 vCPUs (Intel Xeon).", "r²SCAN single point with electric field gradients on a coarser k-mesh as a check, 3 runs (8 atoms, 1,690 k-points, spin-polarised): 82 s to 2.0 min each on 16 vCPUs (Intel Xeon), summing to 5.3 min.", "r²SCAN search for the lowest filling of the orbitals with electric field gradients on a coarser k-mesh as a check (8 atoms, 1,690 k-points, spin-polarised): 3.4 min on 16 vCPUs (Intel Xeon).", "r²SCAN single point (8 atoms, 800 k-points, spin-polarised): 28 s on 16 vCPUs (AMD EPYC).", "Together these used 4.9 vCPU-hours."]}}